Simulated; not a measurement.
{"formula": "MgPd14Al", "space_group": "P4/mmm", "property": "plasma frequency and Fermi velocity", "method": {"name": "r²SCAN", "program": "The DFT code and BoltzTraP2 26.3.1", "known_error": "In our tests on 28 metals, its plasma frequencies missed the measured ones by 13% in the median and were mostly too high, most of all in the magnets Fe and FeSn, at 1.7 and 2.6 times the measured."}, "notes": ["BoltzTraP2 interpolated the bands from 3825 irreducible k-points. The sums over the Fermi surface are at 300 K, without spin–orbit coupling. The plasma frequency is Drude's, unscreened. All electrons are taken to have one mean free path λ, which isn't calculated. Correlations that make electrons heavier are left out."], "values": {"plasma_frequency_eV": 4.63, "rms_fermi_velocity_1e5_m_per_s": 3.49, "resistivity_times_mean_free_path_1e-16_ohm_m2": 9.61, "lowest_plasma_frequency_eV": 4.17, "highest_plasma_frequency_eV": 4.84, "resistivity_times_mean_free_path_along_best_axis_1e-16_ohm_m2": 8.96, "resistivity_times_mean_free_path_along_worst_axis_1e-16_ohm_m2": 11.2}, "structure": {"cell": {"a": 5.529, "c": 7.772}, "sites": [["Mg", "1a", 0, 0, 0], ["Pd", "1b", 0, 0, 0.5], ["Pd", "1d", 0.5, 0.5, 0.5], ["Pd", "2e", 0, 0.5, 0.5], ["Pd", "2f", 0, 0.5, 0], ["Pd", "8r", 0.2523, 0.2523, 0.2448], ["Al", "1c", 0.5, 0.5, 0]], "relaxed_in": "r²SCAN", "starting_structure": "a calculated one from the Alexandria database"}, "ground_state": {"method": "r²SCAN", "program": "dft", "energy_above_hull_meV_per_atom": 16, "magnetic_order": "none"}, "notes_on_the_results": {"notes": ["The plasma frequency is 4.84 eV in the ab plane and 4.17 along c, with a root mean square of 4.63. On their own k-mesh, these sums have 1.00 states per eV and atom at the Fermi level.", "The resistivity times λ is 8.96 × 10⁻¹⁶ Ω m² in the ab plane and 11.2 along c, with a harmonic mean of 9.61."]}, "run_times": {"this_property": ["r²SCAN single point with band energies, 20 runs (16 atoms, 245 k-points): from 11 s (bands at 40 k-points) to 63 s (bands at 547 k-points) on 16 vCPUs, summing to 12 min.", "BoltzTraP2, band interpolation and Boltzmann transport, 5 runs (16 atoms, 16 bands): from 6 s (40 irreducible k-points) to 35 s (1,443 irreducible k-points) on 4 vCPUs, summing to 90 s.", "BoltzTraP2, band interpolation and Boltzmann transport (16 atoms, 16 bands, 3,825 irreducible k-points): 88 s on 32 vCPUs (AMD EPYC).", "Together these used 4.1 vCPU-hours."]}}